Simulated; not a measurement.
{"formula": "BS", "space_group": "R-3m", "property": "one free layer's structure and bands, and the energy to peel it off the crystal", "method": {"name": "r²SCAN+rVV10, with HSE06 for the gap that is marked so", "program": "dft", "known_error": "In our tests its exfoliation energies lay within the wide scatter of measurements for three crystals and 35% under the one measurement for a fourth, the gaps of 11 monolayers were on average a fifth narrower than tunnelling spectra give on a substrate (which itself narrows them), and the ionisation energies of three dichalcogenides were within 0.15 eV of the usual values on a substrate, so that with the narrow gaps their affinities came out 0.4 to 0.6 eV too large, while wide-gap BN's ionisation energy was 1.5 eV too small. Those tests were all without HSE06."}, "notes": ["Here k is in the reciprocal vectors of the layer's cell.", "The layer's values leave out spin–orbit coupling.", "The shortest contact between the crystal's layers is S–S.", "The layer was relaxed with about 14 Å of vacuum between its images, keeping its symmetry, and wasn't tested for distortions or unstable vibrations. Its cell is converged to about 0.3% by its stress, with any steps made between relaxations in fixed cells.", "The space group and the ground state are the bulk crystal's, as are the sizes of the errors in the later notes, though their warnings about the method hold for the layer too.", "The remaining notes are on the crystal's structure and ground state.", "The gap in r²SCAN+rVV10 is typically 20 to 30% too narrow, by our tests."], "caution": "Some of these results are doubtful; see the notes after them.", "values": {"exfoliation_energy_meV_per_Å2": 18.0, "exfoliation_energy_meV_per_atom": 36, "layer_band_gap_eV": 3.25, "layer_gap_is_direct": false, "layer_least_direct_gap_eV": 3.82, "layer_valence_top_at": "a point near k = (0.05, 0.03)", "layer_conduction_bottom_at": "M", "layer_band_gap_hse06_eV": 3.98, "layer_ionisation_energy_eV": 6.13, "layer_electron_affinity_eV": 2.88, "layer_magnetic_order": "none", "layer_thickness_between_outermost_nuclei_Å": 3.37, "layer_strain_when_freed_percent": 0.0, "layer_spacing_in_the_crystal_Å": 6.81, "shortest_contact_between_layers_Å": 3.87}, "structure": {"free_layer": {"layer_group_in_its_standard_setting": "p-3m1", "cell": {"a": 3.05, "b": 3.05, "gamma": 120.0}, "columns": ["element", "x", "y", "height_Å"], "atoms": [["B", 0.0, 0.0, -0.849], ["B", 0.0, 0.0, 0.849], ["S", 0.3333, 0.6667, -1.684], ["S", 0.6667, 0.3333, 1.684]], "relaxed_in": "r²SCAN+rVV10"}, "bulk_crystal": {"cell": {"a": 3.05, "c": 20.443}, "sites": [["B", "6c", 0, 0, 0.0415], ["S", "6c", 0, 0, 0.251]], "relaxed_in": "r²SCAN+rVV10", "starting_structure": "a calculated one from the Open Quantum Materials Database"}}, "ground_state": {"method": "r²SCAN+rVV10", "program": "dft", "energy_above_hull_meV_per_atom": 0, "magnetic_order": "none"}, "notes_on_the_results": {"notes": ["Where the edges lie is less sure than the gap, since other valleys may come close.", "In HSE06, by the DFT code, at the same positions and without spin–orbit coupling, the layer's gap is 3.98 eV, indirect by 0.61 eV. The crystal's gap in HSE06 is 2.95 eV."]}, "run_times": {"this_property": ["r²SCAN+rVV10 single point, 6 runs (4 atoms): from 1 s to 5 s (both of those: 256 k-points) on 4 vCPUs, summing to 15 s.", "r²SCAN+rVV10 relaxation in a fixed cell, 2 runs (4 atoms, 64 k-points, cell with vacuum): 3 s (2 steps) and 5 s (3 steps) on 4 vCPUs (AMD EPYC).", "r²SCAN+rVV10 single point with band energies, 3 runs (4 atoms, 64 k-points, cell with vacuum): from 2 s (bands at 12 k-points) to 3 s (bands at 49 k-points) on 4 vCPUs (AMD EPYC), summing to 8 s.", "HSE06 single point with band energies, 2 runs (4 atoms, bands at 3 k-points): 8 s (36 k-points, cell with vacuum) and 17 s (200 k-points) on 16 vCPUs (Intel Xeon).", "Together these used 8.7 vCPU-minutes."]}}